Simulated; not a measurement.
{"defect": "O in place of N", "place": "in the electrode's outer plane at interface 1", "stack": "amorphous Ta₂O₅ between TiN(001) electrodes", "series": ["The electrode's outermost N site at interface 1, in a stack of amorphous Ta₂O₅ between TiN(001) electrodes, by what takes it", "O in place of N, in a stack of amorphous Ta₂O₅ between TiN(001) electrodes, by its depth"], "model": "The clean cell has 270 atoms and an area of 116 Å², with sides of 10.8 and 10.8 Å. It repeats the electrode and the oxide with no vacuum, so it's a shorted capacitor with two interfaces, whose outer planes of metal are 18.3 Å apart. The electrode is 5 atomic planes of rock-salt TiN(001). It has r²SCAN's lattice. The oxide has its exact formula, with no further oxygen for the electrode. So thin a glass lies partly in layers along the electrodes. The learned potential PET-MAD melted the oxide and cooled it over 19 ps to its bulk's density, with springs that kept the electrode whole and the layers from mixing. r²SCAN took the lowest of 3 such stacks, tried 28 local disturbances on it (none of the last round lowered it by over 0.06 eV), and relaxed its atoms and period. It is one model, and a real interface has many structures. A barrier comes from a straight line through the oxide's inner potentials, extended towards the metal, though in a glass they can bend. ", "method": "Plane-wave PAW DFT, with waves that fade out about a cutoff of 510 eV and end at 561, a shifted 2×2×1 k-mesh and 0.2 eV of Gaussian smearing, extrapolated to none. The meta-GGA r²SCAN relaxed all the atoms. The screened hybrid HSE06, the meta-GGA LAK and the GGA PBEsol are single points on its structures. Each functional's last run had a search for lower electronic states, and a free spin unless a note says otherwise. A hybrid gives the oxide the widest gap of these, and is the least suited to the metal. The learned potential PET-MAD relaxed 11 starts at this site. r²SCAN relaxed 1 of the resulting forms. Before r²SCAN's lowest form was chosen, another learned potential relaxed 64 distortions of the best so far, which gave no new form to try. The lattice is the clean stack's. Every formation energy includes r²SCAN's step to a 4×4×1 mesh, which is +0.03 eV. The oxide's band edges are its bulk's in the same functional, lined up by the potential at its inner atoms. A glass's lie in the tails of its bands. The cell is neutral, so any charge on the defect comes from the electrodes, whose Fermi level sets it. Every value is for this cell's 8.6 × 10¹³ defects per cm², with no correction to a lone defect. Inside the oxide that density favours smaller charges, lowers a positive defect's levels and raises a negative one's. No value has vibrations or temperature.", "known_errors": "Against 10 measured barriers for electrons, in stacks with stoichiometric interfaces, HSE06 was 1.34 eV off on average (42% of their size), mostly too low. That failed our check, as it did no better between like cases than predicting no change. Against 8 measured barriers for electrons, in stacks with oxidised interfaces, HSE06 was 0.80 eV off on average (25% of their size), mostly too low. That failed our check, as it did no better between like cases than predicting no change. A defect's shift of the barrier had the measured sign in 9 of 9 cases in HSE06, as a median over sites, though 7 of those medians were under 0.1 eV. No formation energy or size of a shift was checked. Where this model's barriers differ from a real gate's, a defect inside the oxide can take another charge there, and its energy differs by about its charge times that. In r²SCAN, doubling the cell's area (at one k-point) lowered the formation energies of charged defects inside the oxide by 0.07 to 0.21 eV in HfO₂ (four cases, averaging 3.5% of their mean size) and by 0.4 to 0.5 eV in SiO₂ (three, 23%). It moved two in amorphous Al₂O₃ by −0.1 and +0.7 eV, the second of which had rebuilt the small cell's glass, and two at an interface by up to 0.06 eV. A harder search, from other random starts, agreed within 0.02 eV in 22 of 23 sampled cases, and lowered one O vacancy in a glass by 1.4 eV (23%). Both used only PET-MAD. Further starts from another learned potential lowered 5 of 50 cases by over 0.1 eV, by a median of 0.4 eV (19%) and up to 4.8, and the method says whether this case had those. No search annealed, so a lower form can still be missed, above all in a glass.", "notes": ["In HSE06, LAK, r²SCAN and PBEsol the oxide's inner atoms hold a little charge at the Fermi level, in the tails of the electrode's states or in states of their own."], "conventions": "A formation energy exchanges atoms with O₂ molecules and N₂ molecules. Edges and peaks count from the Fermi level, and the near atoms' places from the defect, with z rising through the oxide from interface 1 to 2. The barrier runs from the Fermi level to the oxide's conduction edge. The bands' shift fades towards a far electrode because the two are shorted. The barrier's shift follows that of the bands back to the nearer interface, and a positive one raises the electrode's effective work function.", "the_site_in_the_clean_stack_in_r²SCAN": [{"atom": "N122", "bonds_angstrom": ["Ta 2.06", "Ti 2.08", "Ti 2.18", "Ti 2.19", "Ti 2.21", "Ti 2.23"], "bader_charge": -1.83}], "formation_energy_eV": {"HSE06": -1.66, "LAK": -1.69, "r²SCAN": -1.73, "PBEsol": -1.66}, "electron_barrier_of_the_clean_interface_eV": {"HSE06": 0.53, "LAK": 0.4, "r²SCAN": 0.38, "PBEsol": 0.34}, "shift_of_that_barrier_eV": {"HSE06": -0.21, "LAK": -0.17, "r²SCAN": -0.15, "PBEsol": -0.13}, "agreement_of_the_functionals": {"formation_energy": "the same sign in all, with a spread of 0.07 eV, or 4% of its mean size", "shift_of_the_barrier": "the same sign in all, with a spread of 0.08 eV, or 48% of its mean size"}, "relaxed_structure": {"r²SCAN": {"bonds_angstrom": {"O271": {"Ta165": 2.15, "Ti102": 2.2, "Ti126": 2.24, "Ti116": 2.29, "Ti125": 2.29, "Ti129": 2.33}}, "broken_bonds_angstrom": {"O214–Ta228": 3.03}, "largest_move_of_a_host_atom_angstrom": {"within 5 Å": 0.48, "beyond": 0.32}, "near_atoms_angstrom": {"O271": [0.0, 0.0, 0.0], "Ta165": [0.13, 0.05, 2.15], "Ti102": [0.03, -0.05, -2.2], "Ti126": [-0.41, 2.2, -0.16], "Ti116": [-2.26, -0.34, -0.09], "Ti125": [2.25, 0.42, -0.02], "Ti129": [0.58, -2.25, -0.05], "O169": [-0.61, 1.88, 1.86], "O227": [0.27, -1.87, 1.95], "O181": [-1.94, -0.47, 1.93], "O214": [1.89, 0.57, 1.96], "N114": [1.66, 2.43, -0.14], "N111": [-1.63, -2.5, 0.02], "N106": [-2.5, 1.64, -0.1], "N82": [-2.07, -0.44, -2.12], "N91": [2.09, 0.37, -2.12], "N92": [-0.41, 2.04, -2.16]}}}, "electrons": {"HSE06": {"oxide_edges_nearest_the_defect_in_the_clean_stack_eV": {"valence": -4.25, "conduction": 0.53}, "bader_charges": {"O271": -1.47, "Ta165": 3.0, "Ti102": 1.86, "Ti126": 1.97, "Ti116": 1.97, "Ti125": 2.01, "Ti129": 1.96}, "their_changes_from_the_clean_stack": {"Ta165": 0.14, "Ti102": 0.01, "Ti126": 0.01, "Ti116": 0.0, "Ti125": 0.11, "Ti129": 0.0}, "spin_on_the_near_atoms_muB": 0.0, "shift_of_the_oxide's_bands_eV_by_distance_from_that_interface": {"4 Å": -0.15, "7 Å": -0.14, "9 Å": -0.14, "11 Å": -0.11, "14 Å": -0.05}}, "LAK": {"oxide_edges_nearest_the_defect_in_the_clean_stack_eV": {"valence": -3.52, "conduction": 0.4}, "bader_charges": {"O271": -1.46, "Ta165": 3.03, "Ti102": 1.88, "Ti126": 1.98, "Ti116": 1.98, "Ti125": 2.02, "Ti129": 1.97}, "their_changes_from_the_clean_stack": {"Ta165": 0.12, "Ti102": 0.0, "Ti126": 0.01, "Ti116": 0.0, "Ti125": 0.09, "Ti129": -0.01}, "spin_on_the_near_atoms_muB": 0.0, "shift_of_the_oxide's_bands_eV_by_distance_from_that_interface": {"4 Å": -0.13, "7 Å": -0.11, "9 Å": -0.11, "11 Å": -0.09, "14 Å": -0.04}}, "r²SCAN": {"oxide_edges_nearest_the_defect_in_the_clean_stack_eV": {"valence": -3.34, "conduction": 0.38}, "bader_charges": {"O271": -1.44, "Ta165": 2.94, "Ti102": 1.82, "Ti126": 1.92, "Ti116": 1.92, "Ti125": 1.96, "Ti129": 1.92}, "their_changes_from_the_clean_stack": {"Ta165": 0.13, "Ti102": 0.0, "Ti126": 0.01, "Ti116": 0.0, "Ti125": 0.09, "Ti129": 0.0}, "spin_on_the_near_atoms_muB": 0.0, "shift_of_the_oxide's_bands_eV_by_distance_from_that_interface": {"4 Å": -0.12, "7 Å": -0.1, "9 Å": -0.1, "11 Å": -0.09, "14 Å": -0.04}}, "PBEsol": {"oxide_edges_nearest_the_defect_in_the_clean_stack_eV": {"valence": -2.92, "conduction": 0.34}, "bader_charges": {"O271": -1.38, "Ta165": 2.8, "Ti102": 1.72, "Ti126": 1.81, "Ti116": 1.82, "Ti125": 1.85, "Ti129": 1.82}, "their_changes_from_the_clean_stack": {"Ta165": 0.13, "Ti102": 0.01, "Ti126": 0.01, "Ti116": 0.0, "Ti125": 0.09, "Ti129": 0.0}, "spin_on_the_near_atoms_muB": 0.0, "shift_of_the_oxide's_bands_eV_by_distance_from_that_interface": {"4 Å": -0.11, "7 Å": -0.09, "9 Å": -0.09, "11 Å": -0.08, "14 Å": -0.04}}}, "run_times": ["search of the defect's forms with the learned potential PET-MAD (270 atoms): 217 s on 16 vCPUs (AMD EPYC).", "relaxation with r²SCAN, 3 runs (270 atoms): 133 to 747 s each on 16 vCPUs (AMD EPYC, Intel Xeon 6975P-C).", "single point with r²SCAN, 4 runs (270 atoms): 274 to 2,421 s each on 32 vCPUs (AMD EPYC, AMD EPYC 9755, Intel Xeon).", "relaxations with a learned potential, and not DFT (270 atoms): 11 s on one shared H100.", "single point with HSE06 (270 atoms): 236 s on one H200.", "single point with HSE06 (270 atoms): 320 s on one H100.", "single point with LAK, 2 runs (270 atoms): 605 to 1,953 s each on 32 vCPUs (AMD EPYC, AMD EPYC 9755).", "single point with PBEsol, 2 runs (270 atoms): 385 to 652 s each on 32 vCPUs (AMD EPYC)."]}